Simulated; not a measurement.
{"formula": "TiCoAl2", "space_group": "P4/mmm", "property": "magnetocrystalline anisotropy and orbital moments", "method": {"name": "r²SCAN with spin–orbit coupling, in the projected form, by second variation, summed by tetrahedra", "program": "dft", "known_error": "On 20 ferromagnetic metals in our tests, given their measured structures and orders, it had the measured easy direction for 16 and the anisotropy constant within a factor of two for 10, but another order can reverse its sign. r²SCAN has no unique form for spins that can tilt. On 60 random magnets with small cells, in the DFT code but with smearing, older PAW data and coarser k-meshes, the spin–orbit part in its multicollinear form, which we trust less, differed from the projected form's by a median of 21%, and had the other sign for 6. In the projected form, second variation came within 10% of self-consistent runs for 56 of the 58 of those that had both."}, "notes": ["The anisotropy is for 0 K, and includes the dipolar energy. We haven't tested the orbital moments against measurements.", "The remaining notes are on the crystal's structure and ground state.", "r²SCAN puts the magnetic metals Cr, Fe and Co too low in energy beside many of their compounds, so one that has been made can seem unstable, most of all where that element is among its competing phases.", "r²SCAN can give a metal moments that are too large, or that the real one lacks, and can choose the wrong order."], "caution": "The crystal's structure or ground state is in some doubt; see the notes after the results.", "structure": {"cell": {"a": 2.837, "c": 6.85}, "sites": [["Ti", "1a", 0, 0, 0], ["Co", "1b", 0, 0, 0.5], ["Al", "2h", 0.5, 0.5, 0.2938]], "relaxed_in": "r²SCAN", "starting_structure": "a calculated one from the Alexandria database"}, "values": {"anisotropy_constant_MJ_per_m3": 0.0065, "anisotropy_energy_meV_per_magnetic_atom": 0.0011, "easy_axis": "a", "hard_axis": "b", "direction_is_clear_of_the_k_point_error": true, "orbital_moments_μB": {"spins along a": {"Ti": -0.001, "Co": 0.035}, "spins along c": {"Ti": -0.01, "Co": 0.031}}}, "ground_state": {"method": "r²SCAN", "program": "dft", "energy_above_hull_meV_per_atom": 51, "magnetic_order": "antiferromagnetic", "kind_of_order_is_decided_in_this_method": false}, "notes_on_the_results": {"notes": ["In the calculated order, spins are opposed in half of the Co–Co pairs at 2.84 Å and in half of the Ti–Ti pairs at 2.84 Å. The real crystal's pattern can be another.", "Spin–orbit coupling is added to the collinear state by second variation. In r²SCAN the spin moments within atomic spheres are Ti ±0.50, Co ±0.83 μB. The magnetic atoms are taken to be those of Ti and Co.", "The easiest direction is a. Spins along c cost 0.0011 meV per magnetic atom more, and along b, the hardest, 0.0065. The barrier between the first two is K = 0.0065 MJ/m³, to within about 0.0026 from the k-points and how they are summed. The order has less symmetry than the crystal, and this is for the domain whose spins are reversed by the shortest step along b and kept by that along a.", "In meV per magnetic atom, the energy along c less that along a is made of −0.0017 from spin–orbit coupling in second variation with smearing, −0.0006 from removing the smearing and +0.0034 from the dipolar fields between the atoms (without a sample's shape). Half the change in each element's spin–orbit energy is Ti −0.0045, Co +0.0029, Al +0.0000. That splits what two elements cause together equally between them, and would add up to the first part if second order were exact.", "Orbital moments are means over a site's atoms, projected on orthogonalised (Löwdin) atomic orbitals, in second variation, and positive where parallel to the atom's spin.", "The dipolar part is summed over the spin density of the run without spin–orbit coupling. It leaves out each atom's field on itself, taking an atom to be all the points that lie nearest to it. With touching spheres as the atoms, it would be +0.0033 meV per magnetic atom, in place of +0.0034.", "In its projected form, r²SCAN sees the spin density only along the direction that is being tested, so a tilt of the spins away from that direction has no exchange field.", "The finest k-mesh has 3,744 points. The directions' energies are summed on it by tetrahedra, which have no smearing but converge more slowly with the k-mesh. The density, the spin and orbital moments and the elements' shares have a Gaussian smearing of 0.1 eV. The PAW data and the cutoff, of 561 eV, are the defaults of the DFT code.", "The remaining notes are on the crystal's structure and ground state.", "The magnetic order is undecided, since the lowest states are too close to rank with confidence.", "In its magnetic order, a distortion strains the crystal by up to 0.9%, which is averaged out in the structure that is given."]}, "run_times": {"this_property": ["r²SCAN single point (8 atoms, 468 k-points, spin-polarised): 30 s on 4 vCPUs (Intel Xeon).", "NumPy and SciPy, dipolar sum over the spin density: 4 s on 4 vCPUs (Intel Xeon).", "r²SCAN single point with force-theorem magnetic anisotropy, continued from the converged state (8 atoms, 468 k-points, 3,744-point k-mesh for the non-self-consistent bands, spin-polarised): 4.6 min on 4 vCPUs (Intel Xeon).", "Together these used 21 vCPU-minutes."]}}